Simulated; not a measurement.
{"formula": "Ti8V2Fe", "space_group": "C2/m", "property": "magnetic ordering temperature, exchange couplings and magnons", "method": {"name": "r²SCAN linear response, with a classical Monte Carlo", "program": "The DFT code and UppASD 6.0.2"}, "notes": ["The spins are turned slightly, with all the electrons free to relax, and the energy is mapped on E = −Σ J e·e over pairs of unit vectors, so a positive J favours parallel spins.", "The Curie–Weiss temperature is much rougher than an ordering temperature, and can have the wrong sign where couplings compete.", "A coupling's neighbours are the number of such pairs that an atom of its first site has, on average.", "An element's sites are numbered as they come in the structure.", "The remaining notes are on the crystal's structure and ground state.", "r²SCAN puts the magnetic metals Cr, Fe and Co too low in energy beside many of their compounds, so one that has been made can seem unstable, most of all where that element is among its competing phases.", "r²SCAN can give a metal moments that are too large, or that the real one lacks, and can choose the wrong order."], "caution": "Some of these results are doubtful; see the notes after them.", "structure": {"cell": {"a": 14.409, "b": 4.404, "c": 5.921, "beta": 106.73}, "sites": [["Ti", "4i", 0.1047, 0, 0.4163], ["Ti", "4i", 0.1517, 0, 0.9102], ["Ti", "4i", 0.3244, 0, 0.7954], ["Ti", "4i", 0.4796, 0, 0.241], ["V", "4i", 0.2978, 0, 0.3363], ["Fe", "2a", 0, 0, 0]], "relaxed_in": "r²SCAN", "starting_structure": "a calculated one from the Alexandria database"}, "values": {"curie_temperature_K": null, "mean_field_temperature_K": 1060, "curie_weiss_temperature_K": 1060, "model_keeps_the_order": true, "magnon_bandwidth_meV": 464, "mean_spins_by_hirshfeld_partitioning_μB": {"V": 1.91, "Fe": 1.19}, "chief_couplings": [{"pair": "V–V", "distance_Å": 3.47, "neighbours": 2, "J_meV": -6.8}, {"pair": "V–V", "distance_Å": 4.41, "neighbours": 4, "J_meV": 50.0}, {"pair": "V–Fe", "distance_Å": 4.18, "neighbours": 1, "J_meV": 27.7}, {"pair": "V–Fe", "distance_Å": 4.54, "neighbours": 2, "J_meV": 6.4}, {"pair": "V–Fe", "distance_Å": 4.71, "neighbours": 2, "J_meV": 19.5}, {"pair": "Fe–Fe", "distance_Å": 4.4, "neighbours": 2, "J_meV": 10.5}]}, "ground_state": {"method": "r²SCAN", "program": "dft", "energy_above_hull_meV_per_atom": 80, "magnetic_order": "ferrimagnetic"}, "notes_on_the_results": {"notes": ["In this calculation it is a metal. The moments on Ti1 (0.76 μB), Ti2 (0.63 μB), Ti3 (0.58 μB) and Ti4 (0.92 μB) count as induced, and not as spins. Induced moments are by Hirshfeld's partitioning. The spins of V and Fe are given the atoms' own moments, by Hirshfeld's partitioning, since the DFT code's figure for the moment that turns with each is much smaller, or of the other sign. The magnons depend on that choice, and are rough.", "All of one atom's couplings add up to: V +303, Fe +181 meV. The model fades them out between 12 and 24 Å, and each sum is of the faded ones, though the chief couplings are given whole.", "This order isn't quite stable in the model, but cooling it in UppASD finds nothing that is lower by a thousandth of its energy.", "In a classical Monte Carlo (UppASD) it orders at 742 K, against 1060 K in mean field. In two directions or three the order has next to no stiffness against a slow twist, since its couplings are weak there, or cancel. The Monte Carlo's figure then rests on what little holds the order together, and on the shape of the sample that was simulated, so it isn't given as a value. Whether and where the real crystal orders would also depend on quantum fluctuations and on the anisotropy, which is left out.", "The magnons are from linear spin-wave theory without anisotropy, and some spins twist almost freely, at least in one direction, so no stiffness is given for the long waves. The higher magnons would be broadened by the electrons' spin flips.", "The response is on a k-mesh of 576 points, with a smearing of 0.1 eV.", "A metal's distant couplings converge slowly. In our test on 142 metals of up to 16 atoms, by the force theorem, a k-mesh 1.5 times as fine, with the couplings faded out by 36 Å, changed the mean-field temperature by a median 1%. It changed those stiffnesses and magnon speeds that we would give as values by a median 3%, and one in ten by over 14%, and it reversed the order's stability against small turns in 9 of the metals."]}, "run_times": {"this_property": ["r²SCAN single point (11 atoms, 100 k-points, spin-polarised, light settings): 13 s on 4 vCPUs (AMD EPYC).", "r²SCAN single point with exchange couplings (11 atoms, 576 k-points, spin-polarised): 12 min on 16 vCPUs (Intel Xeon).", "UppASD, classical Heisenberg Monte Carlo temperature scan with the model's ground state and spin waves (3 spins and 1,450 couplings per cell, supercells of some thousands of spins): 11 min on 2 vCPUs (AMD EPYC).", "Together these used 3.6 vCPU-hours."]}}